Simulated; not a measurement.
{"formula": "CrSbSe3", "space_group": "P2_1/m", "property": "Bader charges", "method": {"name": "r²SCAN+rVV10, with Bader's analysis of the density", "program": "our DFT code", "known_error": "In our tests on over 100 crystals, our DFT code's and VASP's mean charges of an element differed by 0.01 e in the median, and by about 0.3 e at most, in perchlorates, where our DFT code's match a calculation with all the electrons."}, "notes": ["Sites are numbered by element in the order of the structure's list, and are given only where an element's atoms differ by 0.05 e or more.", "A Bader charge is not an oxidation state: in a salt it's usually smaller, and in an alloy it also counts how the atoms share the space.", "Our own script averages the atoms' charges, and gives any maximum of the density on a bond between two like atoms of a non-metal or metalloid to those atoms.", "The values leave out spin–orbit coupling.", "The remaining notes are on the crystal's structure and ground state.", "r²SCAN+rVV10 can choose the wrong magnetic order, or give one to a crystal that really has none."], "caution": "The crystal's structure or ground state is in some doubt; see the notes after the results.", "structure": {"cell": {"a": 6.75, "b": 3.789, "c": 9.477, "beta": 90.03}, "sites": [["Cr", "2e", 0.0733, 0.25, 0.3312], ["Sb", "2e", 0.4179, 0.25, 0.6987], ["Se", "2e", 0.0713, 0.25, 0.8242], ["Se", "2e", 0.3858, 0.25, 0.1601], ["Se", "2e", 0.7942, 0.25, 0.5121]], "relaxed_in": "r²SCAN+rVV10", "starting_structure": "a calculated one from the Alexandria database"}, "values": {"mean_charges_e": {"Cr": 1.23, "Sb": 1.0, "Se": -0.74}, "charges_of_unlike_sites_e": {"Se1": -0.72, "Se2": -0.64, "Se3": -0.87}, "mean_basin_volumes_Å3": {"Cr": 11.3, "Sb": 22.0, "Se": 29.3}}, "ground_state": {"method": "r²SCAN+rVV10", "program": "our DFT code", "energy_above_hull_meV_per_atom": 46, "magnetic_order": "ferromagnetic", "kind_of_order_is_decided_in_this_method": false}, "notes_on_the_results": {"notes": ["The remaining notes are on the crystal's structure and ground state.", "The crystal lies 46 meV per atom above another structure of this formula, one from the Materials Project in space group Pnma.", "The magnetic order is undecided, since the lowest states are too close to rank with confidence.", "The gap depends on the order: in r²SCAN+rVV10 and on the same k-points, another state, with opposed spins and no net moment, has a gap that is 0.22 eV wider.", "Calculated moments can open a gap as narrow as this crystal's in one that is really a metal, as r²SCAN's do in TaSe₂, though a real gap may also be wider."]}, "run_times": {"this_property": ["Our DFT code, r²SCAN+rVV10 single point with Bader charges (10 atoms, 160 k-points, spin-polarised): 44 s on 16 vCPUs (AMD EPYC)."]}}